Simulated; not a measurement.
{"formula": "Zn4Ga4Al", "space_group": "I4/mmm", "property": "plasma frequency and Fermi velocity", "method": {"name": "r²SCAN", "program": "The DFT code and BoltzTraP2 26.3.1", "known_error": "In our tests on 28 metals, its plasma frequencies missed the measured ones by 13% in the median and were mostly too high, most of all in the magnets Fe and FeSn, at 1.7 and 2.6 times the measured."}, "notes": ["BoltzTraP2 interpolated the bands from 2418 irreducible k-points. The sums over the Fermi surface are at 300 K, without spin–orbit coupling. The plasma frequency is Drude's, unscreened. All electrons are taken to have one mean free path λ, which isn't calculated. Correlations that make electrons heavier are left out."], "values": {"plasma_frequency_eV": 10.54, "rms_fermi_velocity_1e5_m_per_s": 15.1, "resistivity_times_mean_free_path_1e-16_ohm_m2": 6.98, "lowest_plasma_frequency_eV": 10.4, "highest_plasma_frequency_eV": 10.8, "resistivity_times_mean_free_path_along_best_axis_1e-16_ohm_m2": 6.53, "resistivity_times_mean_free_path_along_worst_axis_1e-16_ohm_m2": 7.22}, "structure": {"cell": {"a": 8.552, "c": 3.906}, "sites": [["Zn", "8i", 0.341, 0, 0], ["Ga", "8h", 0.3322, 0.3322, 0], ["Al", "2a", 0, 0, 0]], "relaxed_in": "r²SCAN", "starting_structure": "a calculated one from the Alexandria database"}, "ground_state": {"method": "r²SCAN", "program": "dft", "energy_above_hull_meV_per_atom": 95, "magnetic_order": "none"}, "notes_on_the_results": {"notes": ["The plasma frequency is 10.40 eV in the ab plane and 10.80 along c, with a root mean square of 10.54. On their own k-mesh, these sums have 0.30 states per eV and atom at the Fermi level.", "The resistivity times λ is 7.22 × 10⁻¹⁶ Ω m² in the ab plane and 6.53 along c, with a harmonic mean of 6.98."]}, "run_times": {"this_property": ["r²SCAN single point with band energies (9 atoms, 320 k-points, bands at 78 k-points): 10 s on 4 vCPUs (AMD EPYC).", "r²SCAN single point with band energies, 9 runs (9 atoms, 320 k-points): from 8 s (bands at 150 k-points) to 19 s (bands at 1,209 k-points) on 16 vCPUs (AMD EPYC), summing to 1.9 min.", "BoltzTraP2, band interpolation and Boltzmann transport, 5 runs (9 atoms, 6 bands): from 11 s (357 irreducible k-points) to 76 s (2,418 irreducible k-points) on 4 vCPUs (AMD EPYC), summing to 2.4 min.", "Together these used 41 vCPU-minutes."]}}